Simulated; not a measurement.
{"formula": "SrCaAgGa", "space_group": "Amm2", "property": "plasma frequency and Fermi velocity", "method": {"name": "r²SCAN", "program": "The DFT code and BoltzTraP2 26.3.1", "known_error": "In our tests on 28 metals, its plasma frequencies missed the measured ones by 13% in the median and were mostly too high, most of all in the magnets Fe and FeSn, at 1.7 and 2.6 times the measured."}, "notes": ["BoltzTraP2 interpolated the bands from 302 irreducible k-points. The sums over the Fermi surface are at 300 K, without spin–orbit coupling. The plasma frequency is Drude's, unscreened. All electrons are taken to have one mean free path λ, which isn't calculated. Correlations that make electrons heavier are left out."], "structure": {"cell": {"a": 4.637, "b": 4.258, "c": 11.794}, "sites": [["Sr", "2a", 0, 0, 0], ["Ca", "2b", 0.5, 0, 0.2864], ["Ag", "2b", 0.5, 0, 0.5933], ["Ga", "2a", 0, 0, 0.7159]], "relaxed_in": "r²SCAN", "starting_structure": "a calculated one from the Alexandria database"}, "values": {"plasma_frequency_eV": 3.87, "rms_fermi_velocity_1e5_m_per_s": 4.28, "resistivity_times_mean_free_path_1e-16_ohm_m2": 16.4, "lowest_plasma_frequency_eV": 2.74, "highest_plasma_frequency_eV": 4.72, "resistivity_times_mean_free_path_along_best_axis_1e-16_ohm_m2": 11.2, "resistivity_times_mean_free_path_along_worst_axis_1e-16_ohm_m2": 27.3}, "ground_state": {"method": "r²SCAN", "program": "dft", "energy_above_hull_meV_per_atom": 71, "magnetic_order": "none"}, "notes_on_the_results": {"notes": ["The plasma frequency is 4.72 eV along a, 3.88 along b and 2.74 along c, with a root mean square of 3.87. On their own k-mesh, these sums have 0.91 states per eV and atom at the Fermi level.", "The resistivity times λ is 11.2 × 10⁻¹⁶ Ω m² along a, 17.6 along b and 27.3 along c, with a harmonic mean of 16.4."]}, "run_times": {"this_property": ["r²SCAN single point with band energies, 3 runs (4 atoms, 420 k-points): from 19 s (bands at 122 k-points) to 24 s (bands at 320 k-points) on 4 vCPUs (AMD EPYC), summing to 67 s.", "BoltzTraP2, band interpolation and Boltzmann transport, 2 runs (4 atoms, 4 bands): 7 s (122 irreducible k-points) and 8 s (302 irreducible k-points) on 4 vCPUs (AMD EPYC).", "Together these used 5.5 vCPU-minutes."]}}